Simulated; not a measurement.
{"film": "amorphous InGaZnO₄ of low density (4.75 g/cm³)", "defect": "one H in an oxygen vacancy", "method": "Plane-wave PAW DFT in VASP 6.6.1, with the potentials In_d, Ga_d_GW, Zn, O and H, at 450 eV, in a periodic amorphous cell of about 72 metal atoms, made self-consistent at the one k-point (¼, ¼, ¼). Each run begins with a rough one in PBEsol, which in a charged cell gives a BRMIX warning, as it starts from neutral atoms. Every run is a single point at a structure that r²SCAN relaxed in our DFT code, in a cell that a learned potential had quenched. A defect's structure is a minimum from a search about one site. It needn't be the lowest there, nor its charge the stable one. The cell has one defect for about 100 O, and a uniform background cancels any charge. Its O are matched to the perfect film's by the least movement, which also names any vacant site, and a distance from the defect is from the nearest of that site and its H. r²SCAN and LAK are meta-GGAs, and HSE06 is a screened hybrid. A shift is a core electron's binding energy, as XPS sees it, less its element's mean in the perfect cell. An initial-state shift has no hole, and is that of the depth of r²SCAN's 1s level, for the metals too. A shift with the hole comes from the cost in total energy of taking an electron from one atom's O 1s, In 3d, Ga 2p or Zn 2p shell and out of the cell, while the valence electrons relax, without spin, and the atoms and the other core electrons are held. That cost less the 1s level's depth is set against its mean over eight O, or two atoms of that metal, drawn at random from the perfect cell, and the difference is added to the initial-state shift. A defect's cell is aligned with the perfect one on the levels of the half of the atoms that lie furthest from the defect. The atoms described are any hydroxyl's O, the nearest metal to any H on metal and, where electrons are trapped, the nearby metal or pair of metals whose spheres gain most s electrons in r²SCAN. Beside an H, those must also match the metals that hold the electrons in our DFT code. If that leaves no O or no metal, the most changed one is added, which is that within 4 Å whose 1s level the defect moves most, up or down. In, Ga and Zn count as bonded to O within 2.65, 2.35 and 2.5 Å, and to H within 2.45, 2.2 and 2.25, and H to O within 1.3.", "film's_making": "The film is modelled by 8 cubic, periodic and stoichiometric cells of 168 atoms, with no surface and no hydrogen of their own. A learned potential cooled each from a melt, at 10 K/ps from 1,900 to 700 K, in a swollen box that it then released, which left it less dense, with wider voids. r²SCAN relaxed the cells to zero pressure, though a cube keeps a shear stress of about 1 GPa, and aged them: it put a vacancy (neutral, and +2) or a proton at each O, or a hydride beside each metal atom, relaxed, undid that and relaxed again, and kept any form that was over 0.04 eV lower with no O–O or metal–metal bond. A wider search can still find lower ones. A sputtered or ALD film isn't made so, and its structure may differ.", "known_errors": "An initial-state shift can have the wrong sign beside a defect: in our first 450 or so defects, r²SCAN's hole added 0.4 to 1.0 eV at a hydroxyl, and took 0.3 to 1.0 eV from a metal with trapped electrons, 0.2 ± 0.1 from a hydride's metal and 0.1 ± 0.2 from an O beside a vacancy. Beside a charged defect that was alone, with no free carriers, the shifts would be roughly 0.2 eV higher for each positive charge and lower for each negative one, which can be 100% of them, and that isn't added. The few drawn atoms leave the zero of the shifts with a hole unsure by about 0.04 eV, or 8% of a shift of 0.5 eV. In five defects' cells, a cutoff of 600 eV or four k-points moved r²SCAN's shifts by at most 0.01 eV, or 2% of their mean size. Between gases, such shifts were within about 5% of those of PySCF with all electrons, though each metal had only two or three gases. No larger cell was tried, and no second code has repeated a film.", "lab_check": "Against hydroxyls' measured O 1s shifts in eight crystalline hydroxides and oxyhydroxides, r²SCAN's were 14% (0.16 eV) off on average, mostly too small, which passes our bar of 25%. LAK's and HSE06's were 12% off. In amorphous InGaZnO₄, ZnGa₂O₄ and ZnAl₂O₄, seven separations of O 1s from a metal's line, less the same in that metal's own oxide, were 92% (0.23 eV) off in r²SCAN, which misses that bar, though the sources themselves scatter by 0.1 to 0.3 eV. The shifts of metal–metal bonds in GaSe and InSe had the right sign and were 33% too small, but are too few for a test. No shift at a vacancy or a hydride was checked.", "series": "XPS shifts: single H atoms in oxygen vacancies in amorphous InGaZnO₄ of low density (4.75 g/cm³)", "cell": {"name": "cell 7, site 148", "atoms_with_no_defect": "In24 Ga24 Zn24 O96", "side_Å": 13.74, "film's_density_g/cm³": 4.75}, "charge": "+1", "hydrogen_is": "H on metal", "metals_about_the_vacant_site_in_the_perfect_film": "InGaZn", "atoms_within_4_Å_of_the_defect_or_described_below,_by_their_numbers_in_this_cell,_xyz_in_Å": "the vacant site: -0.32 -0.36 0.19; H 167: 0.00 0.00 0.00; In 17: 1.08 0.23 -1.40; Zn 52: 1.00 -0.64 1.36; O 78: -0.72 -1.78 1.44; Ga 44: -2.23 -1.44 0.21; O 164: 2.26 1.51 -0.21; O 125: -2.55 -0.72 -1.47; O 102: 1.37 0.64 2.74; O 91: 0.67 -3.17 -0.78; O 136: -0.28 -1.04 -2.98; Ga 24: -0.52 -3.51 0.54; O 151: 2.61 -1.62 1.10; O 123: -3.62 -0.50 0.91; O 117: 2.47 -1.21 -1.96; O 153: 0.76 1.40 -3.03; O 162: -2.34 -3.32 0.18; Zn 48: -1.67 -1.96 3.27; O 86: -1.24 -0.23 3.91; Ga 46: -2.13 -1.38 -3.13; In 23: 1.01 -2.65 -2.76", "atoms": [{"line": "O 1s of atom 78", "is": "the most changed O within 4 Å", "neighbours_(and_how_many_O_each_metal_has)": "Ga at 1.96 Å (4 O), Ga at 1.97 Å (4 O), Zn at 2.07 Å (3 O), Zn at 2.07 Å (4 O)", "from_the_defect_Å": 1.94, "in_the_perfect_film": "Ga at 1.89 Å (4 O), Zn at 2.01 Å (4 O), Zn at 2.03 Å (4 O), Ga at 2.08 Å (5 O)", "moved_from_there_Å": 1.38, "initial-state_shift_in_r²SCAN_eV": 1.01, "of_which_the_change_from_the_perfect_film_eV": 0.94, "shift_with_the_hole_eV": {"r²SCAN": 0.83, "LAK": 0.83, "HSE06": 0.87}}, {"line": "In 3d of atom 17", "is": "the nearest metal to an H on metal", "neighbours": "O at 2.03, 2.08, 2.10 and 2.44 Å; H at 1.78 Å; nearest metal Zn at 2.90 Å", "from_the_defect_Å": 1.78, "in_the_perfect_film": "O at 2.05, 2.06, 2.10, 2.11 and 2.39 Å; nearest metal Zn at 3.03 Å", "moved_from_there_Å": 0.18, "initial-state_shift_in_r²SCAN_eV": 0.36, "of_which_the_change_from_the_perfect_film_eV": 0.26, "shift_with_the_hole_eV": {"r²SCAN": 0.23, "LAK": 0.25, "HSE06": 0.21}}], "other_atoms_within_4_Å": {"columns": "the atom (and its neighbours), its distance from the defect in Å, its initial-state shift in r²SCAN, and the change in that from the perfect film, in eV", "rows": ["Zn 52 (3 O and 1 H, was 4 O) 1.79 0.58 1.09", "Ga 44 (4 O) 2.20 0.69 0.58", "O 164 (In2Ga) 2.72 -0.04 -0.13", "O 125 (InGa2) 2.80 0.39 0.29", "O 102 (GaZn2) 3.12 0.10 0.28", "O 91 (In2Ga) 3.14 0.07 0.18", "O 136 (In2Ga2) 3.17 0.38 0.03", "Ga 24 (4 O) 3.18 0.52 0.35", "O 151 (InZn2) 3.26 -0.36 0.27", "O 123 (In2Ga) 3.38 0.09 0.25", "O 117 (In3Zn) 3.38 0.14 0.15", "O 153 (In2Ga) 3.42 0.22 0.01", "O 162 (Ga2Zn) 3.59 0.46 -0.01", "Zn 48 (4 O) 3.73 0.19 0.13", "O 86 (Ga2Zn) 3.84 0.33 0.09", "Ga 46 (4 O) 3.92 0.44 0.15", "In 23 (5 O) 3.96 0.13 -0.06"]}, "initial-state_shifts_in_r²SCAN_of_the_cell's_95_O": {"mean_change_from_the_perfect_film_of_the_12_within_4_Å_eV": 0.2, "greatest_eV": {"here": 1.01, "at_the_same_sites_in_the_perfect_film": 0.76}, "number_over_+0.8_eV": {"here": 2, "at_the_same_sites_in_the_perfect_film": 0}}, "rough_addition_to_the_shifts_beside_the_defect_if_it_were_alone,_with_no_background_or_free_carriers,_as_a_point_charge_in_the_film's_calculated_static_permittivity_eV": 0.3, "mean_seconds_for_one_hole_on_16_vCPUs,_with_the_last_two_starting_from_r²SCAN's_orbitals": {"the start in PBEsol": 260, "r²SCAN": 412, "LAK": 510, "HSE06": 2711}, "run_times": ["r²SCAN ground state, with core levels and field gradients, in VASP, 2 runs (168 atoms): 590 to 931 s each on 16 vCPUs (AMD EPYC, Intel Xeon).", "single points with a core hole in r²SCAN, then LAK, then HSE06, in VASP, 2 runs (168 atoms): 3,313 to 4,476 s each on 16 vCPUs (AMD EPYC).", "LAK ground state, with core levels and field gradients, in VASP (168 atoms): 1,313 s on 16 vCPUs (AMD EPYC).", "HSE06 ground state, with core levels and field gradients, in VASP (168 atoms): 2,778 s on 16 vCPUs (Intel Xeon)."]}